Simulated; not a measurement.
{"formula": "TaOsSb", "space_group": "F-43m", "property": "elastic stiffness", "method": {"name": "r²SCAN, from the stresses under strains of about 1% with the atoms relaxed, at 0 K", "program": "dft", "known_error": "In our tests of r²SCAN on semiconductors and insulators without moments, the bulk modulus was typically 6% from the measured one (167 crystals), and the shear modulus 4%, mostly too high (57)."}, "notes": ["The constants are the independent ones, in Voigt's notation.", "The first three moduli are a polycrystal's, as Hill's means of Reuss's and Voigt's bounds, and they give the sound speeds and the Debye temperature. The hydrostatic bulk modulus is a single crystal's, in the limit of zero pressure. The minimum conductivity is Cahill's estimate of what vibrations alone would carry in the same solid fully disordered, at high temperature, and isn't the crystal's.", "An elastically stable crystal can still have unstable vibrations.", "The values leave out spin–orbit coupling."], "caution": "The crystal's structure or ground state is in some doubt; see the notes after the results.", "structure": {"cell": {"a": 6.193}, "sites": [["Ta", "4a", 0, 0, 0], ["Os", "4c", 0.25, 0.25, 0.25], ["Sb", "4b", 0.5, 0.5, 0.5]], "relaxed_in": "r²SCAN", "starting_structure": "a calculated one from the Alexandria database"}, "values": {"bulk_modulus_GPa": 206, "shear_modulus_GPa": 83.8, "young_modulus_GPa": 221, "poisson_ratio": 0.32, "elastically_stable": true, "elastic_constants_GPa": {"C11": 312, "C12": 152, "C44": 86.6}, "density_g_per_cm3": 13.8, "hydrostatic_bulk_modulus_GPa": 206, "bulk_modulus_bounds_GPa": [206, 206], "shear_modulus_bounds_GPa": [83.7, 83.9], "universal_anisotropy_index": 0.01, "bulk_over_shear_modulus": 2.45, "young_moduli_along_x_y_z_GPa": [212, 212, 212], "linear_compressibilities_along_x_y_z_per_TPa": [1.62, 1.62, 1.62], "longitudinal_sound_speed_km_per_s": 4.8, "transverse_sound_speed_km_per_s": 2.47, "mean_sound_speed_km_per_s": 2.76, "debye_temperature_K": 304, "minimum_lattice_thermal_conductivity_W_per_m_K": 0.74}, "ground_state": {"method": "r²SCAN", "program": "dft", "energy_above_hull_meV_per_atom": 0, "magnetic_order": "none"}, "notes_on_the_results": {"notes": ["The remaining notes are on the crystal's structure and ground state.", "Without spin–orbit coupling, a narrow gap in r²SCAN of a compound of Sb, Te, Hg or Tl can be too wide as well as too narrow."]}, "run_times": {"this_property": ["r²SCAN relaxation in a fixed cell for the elastic constants, 2 runs (3 atoms, 1,024 k-points, 3 steps): 25 to 28 s each on 4 vCPUs (Intel Xeon)."]}}